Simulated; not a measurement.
{"formula": "SnTaSe2", "space_group": "C2", "property": "orbital make-up of the electronic states", "method": {"name": "r²SCAN, with Löwdin's projections of the states", "program": "our DFT code", "known_error": "In our tests on 61 crystals, our DFT code and VASP agreed within 0.05 eV on a centre and 1 point on a share nine times in ten, but another choice of orbitals often changes a share by 10 to 60% of itself, and typically moves a centre by 0.1 eV, or by 0.3 for an early metal's d and 0.7 for a metal's p."}, "notes": ["Our DFT code projects the states on free atoms' orbitals, made orthogonal by Löwdin's method, and our own script averages over energy, so counts and shares are approximate.", "A shell's centre is the mean energy of the middle 80% of its filled states, over all its element's atoms, and its marks are the means around their 10% and 90% points. Its count includes its share of the bonds, so a formally empty shell has one too.", "Energies are from the Fermi level, and states are counted down to −17 eV. A shell may have gaps between its marks, so its centre is a mean and needn't be a level. Weight in a distant band can pull a mark far out, and the centre too.", "Densities of states are of both spins, and are converged to about 5%, except beside narrow peaks and in dips. Those at the Fermi level are averaged over about 0.1 eV, so beside a steep edge they take in its tail.", "The rest of the states lies in shells that aren't named, such as most elements' outer s, or in no orbital, as between the atoms. Most metals' empty p shells aren't projected on, so their neighbours' counts and shares take in part of that weight.", "These states are calculated without spin–orbit coupling, which would split Se 4p, Sn 5p and Ta 5d."], "caution": "The crystal's structure or ground state is in some doubt; see the notes after the results.", "structure": {"cell": {"a": 18.352, "b": 3.425, "c": 6.156, "beta": 97.59}, "sites": [["Sn", "2a", 0, 0, 0], ["Sn", "2b", 0, 0.2267, 0.5], ["Ta", "4c", 0.2489, 0.2489, 0.2034], ["Se", "4c", 0.1509, 0.7502, 0.0468], ["Se", "4c", 0.1697, 0.2488, 0.5471]], "relaxed_in": "r²SCAN", "starting_structure": "a calculated one from the Alexandria database"}, "values": {"filled_shells": {"Sn 5s": {"electrons_per_atom": 1.7, "centre_eV": -6.67, "lower_mark_eV": -8.9, "upper_mark_eV": -2.4}, "Sn 5p": {"electrons_per_atom": 2.1, "centre_eV": -2.94, "lower_mark_eV": null, "upper_mark_eV": -0.5}, "Ta 5d": {"electrons_per_atom": 4.0, "centre_eV": -2.99, "lower_mark_eV": null, "upper_mark_eV": -0.5}, "Se 4p": {"electrons_per_atom": 4.4, "centre_eV": -3.71, "lower_mark_eV": -6.0, "upper_mark_eV": -1.5}}, "states_at_the_fermi_level_per_eV_per_atom": 0.35, "mean_states_per_eV_per_atom_in_ranges_from_the_fermi_level": {"−1.5 to 0 eV": 0.48, "−0.3 to 0 eV": 0.44, "0 to 0.3 eV": 0.31, "0 to 1.5 eV": 0.35}, "shares_at_the_fermi_level_percent": {"Ta 5d": 44, "Sn 5p": 27, "Se 4p": 19, "Sn 5s": 5, "the rest": 4}, "states_at_the_fermi_level_per_eV_per_atom_of_its_element": {"Sn 5s": 0.073, "Sn 5p": 0.38, "Ta 5d": 0.62, "Se 4p": 0.13}}, "ground_state": {"method": "r²SCAN", "program": "our DFT code", "energy_above_hull_meV_per_atom": 101, "magnetic_order": "none"}, "notes_on_the_results": {"notes": ["Part of Sn 5p lies far down, among the s bands, which pull its lower mark down to −8.4 eV, so that isn't given as a value.", "Part of Ta 5d lies far down, among the s bands, which pull its lower mark down to −8.6 eV, so that isn't given as a value.", "Within 1.5 eV of the Fermi level the density of states, per eV and atom and averaged over about 0.1 eV, is highest (0.69) at −0.80 eV. It stays above half of that from −1.28 to +0.03 eV. Within 1.5 eV of the Fermi level it is lowest (0.21) at +0.85 eV.", "The remaining notes are on the crystal's structure and ground state.", "The crystal's relaxation moved far from the starting structure.", "Another structure of this formula, one built by analogy with a form of PbTaSe₂, in space group P-6m2, lies 73 meV per atom below the crystal."]}, "run_times": {"this_property": ["Our DFT code, r²SCAN single point with density of states (8 atoms, 726 k-points, 4,400-point k-mesh for the density of states): 3.4 min on 16 vCPUs (Intel Xeon)."]}}